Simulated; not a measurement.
{"formula": "C5H6N6", "space_group": "P2/c", "property": "refractive index and optical absorption", "method": {"name": "r²SCAN+rVV10 by independent particles, moved to HSE06's gap, without excitons, local fields, phonons or spin–orbit coupling", "program": "dft", "known_error": "In our tests on three crystals of molecules or rare-gas atoms the refractive index was 6 to 9% too high, partly because their relaxed cells are denser than the measured ones."}, "notes": ["Local fields, which are strong in a molecule or a molecular ion, would lower the index most along its bonds, and can halve the birefringence.", "The onsets rest on HSE06's gap, which is too narrow in such crystals, and leave out excitons, which lower a real edge and so take back much of that error, or reverse it. In our two tests, that gap lay 0.3 and 0.4 eV above the measured edge of absorption.", "Coordinates of k are in the reciprocal axes of the conventional cell.", "The remaining notes are on the crystal's structure and ground state.", "In a crystal of molecules, the gap in r²SCAN+rVV10 was typically 35 to 45% narrower than by G₀W₀ in our tests."], "structure": {"cell": {"a": 12.353, "b": 4.066, "c": 16.006, "beta": 127.56}, "sites": [["C", "2e", 0, 0.0489, 0.25], ["C", "2f", 0.5, 0.7072, 0.25], ["C", "4g", 0.125, 0.4385, 0.653], ["C", "4g", 0.2107, 0.3464, 0.3005], ["C", "4g", 0.2826, 0.2184, 0.0358], ["C", "4g", 0.4645, 0.032, 0.5926], ["H", "4g", 0.0693, 0.1031, 0.8192], ["H", "4g", 0.115, 0.2937, 0.5921], ["H", "4g", 0.1935, 0.3745, 0.9883], ["H", "4g", 0.2769, 0.2648, 0.3815], ["H", "4g", 0.4251, 0.4408, 0.7482], ["H", "4g", 0.4462, 0.1382, 0.8946], ["N", "4g", 0.0229, 0.386, 0.1357], ["N", "4g", 0.0802, 0.2475, 0.2315], ["N", "4g", 0.2423, 0.454, 0.7534], ["N", "4g", 0.3124, 0.0663, 0.1204], ["N", "4g", 0.3728, 0.1651, 0.0148], ["N", "4g", 0.4297, 0.0929, 0.656]], "relaxed_in": "r²SCAN+rVV10", "starting_structure": "a measured one from the Crystallography Open Database"}, "values": {"refractive_index_at_long_wavelengths": 1.7, "electronic_permittivity": 2.87, "refractive_index_at_589_nm": 1.72, "refractive_index_at_589_nm_by_polarisation": {"along b": 1.62, "nearly perpendicular to the bc plane": 1.76, "at 9° from c": 1.77}, "birefringence_at_long_wavelengths": 0.134, "birefringence_at_589_nm": 0.144, "abbe_number": 42, "onset_of_direct_absorption_at_1_per_μm_eV": 6.1, "onset_above_band_gap_eV": 0.07, "onset_of_direct_absorption_at_10_per_μm_eV": 6.18, "direct_absorption_at_589_nm_per_μm": 0, "efficiency_of_an_ideal_solar_cell_0.5_μm_thick_by_direct_absorption_percent": 0.0}, "ground_state": {"method": "r²SCAN+rVV10", "program": "dft", "energy_above_hull_meV_per_atom": 254, "magnetic_order": "none"}, "notes_on_the_results": {"notes": ["Every transition is moved up by 1.03 eV, which makes the least direct gap 6.04 eV, as in HSE06. That is also its band gap.", "The transition across r²SCAN+rVV10's least direct gap, at the zone-boundary point k = (0.5, 0.5, 0), is forbidden or nearly so: its Kane energy 2|p|²/m is under 0.01 eV. The first transition at that point whose mean Kane energy is 1 eV or more lies 0.13 eV higher.", "Some polarisation reaches 1 per μm at 6.09 eV, and at 6.20 eV all of them do, a spread of 0.11 eV. The first polarisation lies at 55° from a and the last along b, 90° apart.", "Up to 13 eV, the mean ε₂, smoothed by 0.1 eV, has peaks of 3.5 at 6.8 eV, 4.2 at 8.0 eV, 2.5 at 8.8 eV and 1.8 at 11.2 eV.", "The remaining notes are on the crystal's structure and ground state.", "Its volume ends 5% smaller than in the measured structure from which it began. The calculation leaves out thermal and zero-point expansion."]}, "run_times": {"this_property": ["HSE06 single point with band energies (68 atoms, 15 k-points, bands at 8 k-points): 53 s on 16 vCPUs (Intel Xeon).", "r²SCAN+rVV10 single point with independent-particle optics (68 atoms, 36 k-points, 270 bands, k·p interpolation between the k-points): 38 s on 16 vCPUs (AMD EPYC).", "r²SCAN+rVV10 single point with independent-particle optics (68 atoms, 36 k-points, 1 k-point for the optics, 108 empty bands): 42 s on 16 vCPUs (AMD EPYC).", "Together these used 35 vCPU-minutes."]}}